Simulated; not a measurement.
{"formula": "Y6PdAu5", "space_group": "Cmmm", "property": "relaxed structure and formation energy", "method": {"name": "r²SCAN", "program": "our DFT code", "known_error": "On alloys and other crystals with few anions or none in our tests, it missed measured formation enthalpies by 0.05 eV per atom and volumes by 1.5% on average. Its competing phases and elements may have used any of our builds. Put on one zero, their energies agreed within 0.13 meV per atom in nine of ten, but about one magnetic run in fifty ended in another state."}, "notes": ["A learned potential took the relaxation's first steps, and DFT finished it. No distortion of lower symmetry was looked for, except any that an order of spins or orbitals brings, so the crystal may be unstable against one.", "The values with spin–orbit coupling rest on a further run, with no atom moved. All the others leave it out. In our tests on six compounds, our DFT code and VASP differed by 0.01 eV per atom on average in the coupling's effect on the formation energy.", "The hull is built from a list of measured and predicted phases of these elements, in the same method. Most of those were relaxed by a learned potential and then loosely by DFT, which in a few left the potential's cell as it was.", "In our tests the cohesive energies of 22 transition metals missed by 0.4 eV per atom on average, and a compound carries its elements' errors in proportion.", "The states at the Fermi level are averaged over about 0.1 eV.", "A label such as Y1 counts that element's sites, in the structure's order.", "The formation energy is relative to hcp Y (ferromagnetic in r²SCAN, unlike the real metal; the moments lower that metal by about 40 meV per Y atom), fcc Pd (ferromagnetic in r²SCAN, unlike the real metal; the moments lower that metal by about 10 meV per Pd atom) and fcc Au.", "Our list of phases has no other structure of this formula, so none was compared."], "structure": {"cell": {"a": 5.05, "b": 15.129, "c": 7.158}, "sites": [["Y", "4k", 0, 0, 0.2482], ["Y", "8n", 0, 0.3345, 0.2484], ["Pd", "2b", 0.5, 0, 0], ["Au", "2c", 0.5, 0, 0.5], ["Au", "4i", 0, 0.1642, 0], ["Au", "4j", 0, 0.1684, 0.5]], "relaxed_in": "r²SCAN", "before_relaxation": {"source": "a calculated one from the Alexandria database", "space_group": "Cmmm", "cell": {"a": 5.073, "b": 15.281, "c": 7.183}, "sites": [["Y", "4k", 0, 0, 0.2472], ["Y", "8n", 0, 0.3351, 0.2485], ["Pd", "2b", 0.5, 0, 0], ["Au", "2c", 0.5, 0, 0.5], ["Au", "4i", 0, 0.1661, 0], ["Au", "4j", 0, 0.1681, 0.5]]}}, "values": {"formation_energy_eV_per_atom": -0.909, "energy_above_hull_meV_per_atom": 43, "cohesive_energy_eV_per_atom": 4.74, "band_gap_eV": 0.0, "states_at_fermi_level_per_eV_per_atom": 0.53, "unenhanced_sommerfeld_coefficient_mJ_per_K2_per_mol_of_atoms": 1.25, "density_g_per_cm3": 9.87, "volume_Å3_per_atom": 22.79, "magnetic_order": "none", "formation_energy_with_spin_orbit_eV_per_atom": -0.934, "band_gap_with_spin_orbit_eV": 0.0, "states_at_fermi_level_with_spin_orbit_per_eV_per_atom": 0.5, "dimensions_of_bonding": 3, "is_polar": false, "nearest_neighbours_Å": {"Y–Au": 3.05, "Y–Pd": 3.07}, "neighbours": {"Y1": "6 Au (2 at 3.05, 2 at 3.10 and 2 at 3.12 Å), 2 Pd at 3.09 Å and 6 Y (1 at 3.55, 4 at 3.56 and 1 at 3.60 Å)", "Y2": "1 Pd at 3.07 Å, 7 Au at 3.08 to 3.13 Å and 6 Y (3 at 3.56, 2 at 3.59 and 1 at 3.60 Å)", "Pd": "8 Y (4 at 3.07 and 4 at 3.09 Å) and 6 Au (4 at 3.54 and 2 at 3.58 Å)", "Au1": "8 Y (4 at 3.08 and 4 at 3.10 Å), 2 Pd at 3.58 Å and 4 Au at 3.59 Å", "Au2": "8 Y (2 at 3.05, 4 at 3.09 and 2 at 3.13 Å), 2 Pd at 3.54 Å and 4 Au (2 at 3.58 and 2 at 3.62 Å)", "Au3": "8 Y (2 at 3.09, 4 at 3.10 and 2 at 3.12 Å) and 6 Au (2 at 3.53, 2 at 3.58 and 2 at 3.59 Å)"}, "lowest_mixture_of_other_formulas": [{"formula": "Y4PdAu3", "space_group": "Pmm2", "share_of_atoms": 0.667, "formation_energy_eV_per_atom": -0.951, "structure_is_from": "Alexandria"}, {"formula": "YAu", "space_group": "Cmcm", "share_of_atoms": 0.333, "formation_energy_eV_per_atom": -0.957, "structure_is_from": "the Materials Project"}], "energy_above_that_mixture_meV_per_atom": 43}, "notes_on_the_results": {"notes": ["No lower state came from starting with parallel spins."]}, "run_times": {"relaxation_and_ground_state": ["The learned potential PET-MAD, first guess at the structure, which DFT may not use (12 atoms): 12 s on 4 vCPUs (AMD EPYC).", "Our DFT code, r²SCAN single point, 4 runs (12 atoms): from 15 s (144 k-points, light settings) to 26 s (144 k-points, spin-polarised, light settings) on 4 vCPUs (AMD EPYC), summing to 87 s.", "Our DFT code, r²SCAN single point (12 atoms, 320 k-points): 17 s on 16 vCPUs (AMD EPYC).", "Our DFT code, r²SCAN relaxation, 2 runs (12 atoms, 4 steps): 12 s (144 k-points) and 18 s (320 k-points) on 16 vCPUs (AMD EPYC).", "Our DFT code, r²SCAN single point with band energies (12 atoms, 160 k-points, bands at 152 k-points): 17 s on 16 vCPUs (AMD EPYC).", "Our DFT code, r²SCAN single point with density of states (12 atoms, 72 k-points, 576-point k-mesh for the density of states): 11 s on 16 vCPUs (AMD EPYC).", "Our DFT code, r²SCAN+SOC single point with density of states (12 atoms, 72 k-points, 576-point k-mesh for the density of states): 33 s on 16 vCPUs (AMD EPYC).", "Together these used 35 vCPU-minutes."]}}